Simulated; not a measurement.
{"formula": "EuAgP4O12", "space_group": "P2_1/c", "property": "effective masses", "method": {"name": "r²SCAN without spin–orbit coupling or phonons, as the bare bands' conductivity masses, averaged over each edge's carriers at 300 K", "program": "The DFT code and BoltzTraP2 26.3.1", "known_error": "Our tests don't cover masses that fail their checks, or that are from a gap under 0.1 eV."}, "notes": ["Carrier masses, by BoltzTraP2 on the DFT code's bands in r²SCAN without spin–orbit coupling, whose gap is 0.09 eV. They are averaged over the carriers in all of a band edge's valleys at 300 K, with one relaxation time. Below, k is in the reciprocal axes of the conventional cell. The figures in these notes are only a guide, and aren't given as values.", "Values are capped at 50 mₑ. A heavier mass is only rough, and the interpolation's noise can make it far too light.", "The remaining notes are on the crystal's structure and ground state.", "r²SCAN puts Eu's filled 4f levels too high, which narrows the gap of a compound of divalent Eu or closes it, and its volume can be 5% too small. It also binds trivalent Eu too weakly, by about 0.6 eV for each Eu atom beyond its usual error, in our test against measurement.", "Beside the open 4f shell of trivalent Ce, Eu or Yb, the gap in r²SCAN usually opens at the 4f levels, and was 4 to 8 times too narrow in our tests on five oxides.", "r²SCAN can choose the wrong magnetic order, or give one to a crystal that really has none."], "caution": "Some of these results are doubtful; see the notes after them.", "values": {"electron_mass_mₑ": null, "hole_mass_mₑ": null}, "structure": {"cell": {"a": 7.245, "b": 13.119, "c": 12.327, "beta": 126.63}, "sites": [["Ag", "4e", 0.0667, 0.2233, 0.0652], ["Eu", "4e", 0.4908, 0.2173, 0.9772], ["P", "4e", 0.0322, 0.5898, 0.7992], ["P", "4e", 0.0476, 0.6273, 0.1962], ["P", "4e", 0.3609, 0.6145, 0.7375], ["P", "4e", 0.5015, 0.6006, 0.2543], ["O", "4e", 0.0856, 0.0216, 0.3655], ["O", "4e", 0.114, 0.2107, 0.3916], ["O", "4e", 0.1241, 0.5801, 0.7095], ["O", "4e", 0.1653, 0.6309, 0.3445], ["O", "4e", 0.1772, 0.662, 0.9143], ["O", "4e", 0.2201, 0.108, 0.794], ["O", "4e", 0.2331, 0.6236, 0.1653], ["O", "4e", 0.3041, 0.6441, 0.6039], ["O", "4e", 0.387, 0.1062, 0.0974], ["O", "4e", 0.3971, 0.1663, 0.2977], ["O", "4e", 0.482, 0.6899, 0.849], ["O", "4e", 0.49, 0.0133, 0.7063]], "relaxed_in": "r²SCAN", "starting_structure": "a measured one from the Crystallography Open Database"}, "ground_state": {"method": "r²SCAN", "program": "dft", "energy_above_hull_meV_per_atom": 0, "magnetic_order": "ferromagnetic", "kind_of_order_is_decided_in_this_method": false}, "notes_on_the_results": {"notes": ["Electrons, whose edge lies at Γ: 49.2 mₑ at 2° from c, 57 at 2° from the normal to the bc plane and 590 along b, with a harmonic mean of 76. Their density-of-states mass, that of one band with both spins which would hold as many carriers as all their valleys do, is 15.1 mₑ. At the edge's own wavevector, the next band of its spin lies 0.01 eV higher. Among the states within 0.1 eV of the edge, that vertical distance falls to zero. The other spin's edge lies about 4.04 eV higher.", "Holes, whose edge lies at a point near k = (0.17, 0, −0.51): 29.8 mₑ at 18° from the normal to the bc plane, 42.3 along b and 350 at 18° from c, with a harmonic mean of 49.9. Their band comes within 0.02 eV of that edge at Γ, where the gap counts as direct. Their density-of-states mass, that of one band with both spins which would hold as many carriers as all their valleys do, is 13.3 mₑ. At the edge's own wavevector, the next band of its spin lies 0.04 eV lower. Among the states within 0.1 eV of the edge, that vertical distance falls to zero. The other spin's edge lies about 0.10 eV lower.", "The interpolation failed our checks on a uniform k-mesh of 72 points, so these masses are from one of 144, with any finer points near the band edges.", "With a gap under 0.1 eV the masses are unsure, since a slight error in the levels could close it, or change a light mass greatly.", "The remaining notes are on the crystal's structure and ground state.", "Its Eu has a moment of about 6 μB, which marks it as trivalent, or nearly so. The real trivalent ion has no moment in its ground state, since its orbital moment, which is left out here, cancels its spin. r²SCAN also puts its one empty majority-spin 4f level at or just above the Fermi level, which closes any real gap or makes it far too narrow.", "The magnetic order is undecided, since the lowest states are too close to rank with confidence."]}, "run_times": {"this_property": ["r²SCAN single point with band energies, 20 runs (72 atoms, 96 k-points, spin-polarised): from 79 s (bands at 1 k-point) to 11 min (bands at 108 k-points) on 16 vCPUs, summing to 2.0 h.", "BoltzTraP2, band interpolation and Boltzmann transport, 2 runs (72 atoms, 20 bands): 4 s (119 irreducible k-points) and 7 s (479 irreducible k-points) on 4 vCPUs (AMD EPYC).", "Together these used 32 vCPU-hours."]}}